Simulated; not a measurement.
{"formula": "Ba2CaUS6", "space_group": "P2_1/c", "property": "orbital make-up of the electronic states", "method": {"name": "r²SCAN+rVV10, with Löwdin's projections of the states", "program": "our DFT code", "known_error": "In our tests on 61 crystals, our DFT code and VASP agreed within 0.05 eV on a centre and 1 point on a share nine times in ten, but another choice of orbitals often changes a share by 10 to 60% of itself, and typically moves a centre by 0.1 eV, or by 0.3 for an early metal's d and 0.7 for a metal's p."}, "notes": ["Our DFT code projects the states on free atoms' orbitals, made orthogonal by Löwdin's method, and our own script averages over energy, so counts and shares are approximate.", "A shell's centre is the mean energy of the middle 80% of its filled states, over all its element's atoms, and its marks are the means around their 10% and 90% points. Its count includes its share of the bonds, so a formally empty shell has one too.", "Energies are from the valence-band top, and states are counted down to −12 eV, or −17 for Ba 5p, U 6d and S 3p. A shell may have gaps between its marks, so its centre is a mean and needn't be a level. Weight in a distant band can pull a mark far out, and the centre too.", "In reality the 5f states of U are much changed by spin–orbit coupling and by correlation, which are left out, so their figures are only a rough guide.", "The shares of the highest filled and the lowest empty state are means over any states that are degenerate with them. Those within 0.3 eV can differ, since a flatter band nearby can outweigh that state.", "The rest of the states lies in shells that aren't named, such as most elements' outer s, or in no orbital, as between the atoms. Most metals' empty p shells aren't projected on, so their neighbours' counts and shares take in part of that weight.", "The empty d shells of Ba and Ca are projected on for the shares, and not for the counts.", "The d shells of Ba, Ca and U are wide enough to take in part of the neighbours' states, so their weight in the filled states can be too high.", "These states are calculated without spin–orbit coupling, which would split Ba 5p.", "The remaining notes are on the crystal's structure and ground state.", "The gap in r²SCAN+rVV10 is typically 20 to 30% too narrow, by our tests.", "With spin–orbit coupling a gap in r²SCAN+rVV10 is usually too narrow, so it needn't be nearer the real one than the gap without."], "structure": {"cell": {"a": 7.129, "b": 7.433, "c": 12.481, "beta": 124.73}, "sites": [["Ba", "4e", 0.2321, 0.0641, 0.7491], ["Ca", "2a", 0, 0, 0], ["U", "2d", 0.5, 0, 0.5], ["S", "4e", 0.1678, 0.1902, 0.4575], ["S", "4e", 0.268, 0.7133, 0.4554], ["S", "4e", 0.3445, 0.0181, 0.2604]], "relaxed_in": "r²SCAN+rVV10", "starting_structure": "a calculated one from the Alexandria database"}, "values": {"filled_shells": {"Ba 5p": {"electrons_per_atom": 6.0, "centre_eV": -11.78, "lower_mark_eV": -12.3, "upper_mark_eV": -10.7}, "U 6d": {"electrons_per_atom": 3.0, "centre_eV": null, "lower_mark_eV": null, "upper_mark_eV": -1.8}, "U 5f": {"electrons_per_atom": 2.8, "centre_eV": -1.09, "lower_mark_eV": -1.8, "upper_mark_eV": -0.7}, "S 3p": {"electrons_per_atom": 4.8, "centre_eV": -1.44, "lower_mark_eV": -2.7, "upper_mark_eV": -0.3}}, "shares_within_0.3_eV_of_the_valence_band_top_percent": {"S 3p": 90, "Ba 5d": 4, "U 5f": 2, "Ca 3d": 1, "the rest": 2}, "shares_within_0.3_eV_of_the_conduction_band_bottom_percent": {"U 5f": 99}, "shares_of_the_highest_filled_state_percent": {"S 3p": 93, "Ba 5d": 3, "Ca 3d": 1, "U 5f": 1, "the rest": 2}, "shares_of_the_lowest_empty_state_percent": {"U 5f": 98, "Ba 5d": 1}}, "ground_state": {"method": "r²SCAN+rVV10", "program": "our DFT code", "energy_above_hull_meV_per_atom": 0, "magnetic_order": "none"}, "notes_on_the_results": {"notes": ["Part of U 6d lies far down, among the s bands, which pull its lower mark down to −11.6 eV, and can pull its centre too, which comes out at −4.25 eV, so neither is given as a value.", "The highest energy at which Ba 5p holds most of the states is −11.61 eV, with no empty range between that and the next filled states."]}, "run_times": {"this_property": ["Our DFT code, r²SCAN+rVV10 single point with density of states, 2 runs (20 atoms, 48 k-points, 384-point k-mesh for the density of states): 2.1 to 2.4 min each on 16 vCPUs (Intel Xeon).", "Of these, the runs added for the analysis of the shells (methods run: r²SCAN+rVV10) used 33 vCPU-minutes.", "Of these, the runs added for the analysis of the band edges (methods run: r²SCAN+rVV10) used 38 vCPU-minutes.", "A calculation may also rest on runs that weren't added for it."]}}